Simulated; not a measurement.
{"formula": "Sc0.2In1.8Si2O7", "space_group": "C2/m", "property": "random alloy", "of": {"alloy": "(Sc1-xInx)2Si2O7", "x": 0.9}, "method": {"name": "r²SCAN on a special quasirandom cell of 110 atoms, at 0 K and without the entropy of mixing; the gap is HSE06's without spin–orbit coupling, self-consistent on one k-point, plus what a dense mesh adds in the end members, and with degenerate band edges averaged", "program": "The DFT code, and icet 4.0 for the arrangement"}, "notes": ["In our tests two codes' mixing energies differed by up to 1.3 meV per atom, which here would be 0.08 eV in the interaction parameter.", "The cell holds only 2 Sc atoms, so it is a rough stand-in for a random alloy, above all for the bowing.", "The distances are means over each shared site's 6 nearest atoms.", "Our list of phases has no other structure of this formula, so none was compared.", "Coordinates of k are in the reciprocal axes of the conventional cell."], "caution": "Some of these results are doubtful; see the notes after them.", "structure": {"cell": {"a": 6.638, "b": 8.62, "c": 4.709, "beta": 102.81}, "sites": [[{"Sc": 0.1, "In": 0.9}, "4g", 0, 0.3079, 0], ["Si", "4i", 0.2204, 0, 0.4099], ["O", "2c", 0, 0, 0.5], ["O", "4i", 0.39, 0, 0.7174], ["O", "8j", 0.235, 0.1559, 0.218]], "relaxed_in": "r²SCAN", "starting_structure": "one between the relaxed Sc2Si2O7 and In2Si2O7, both begun in the structure of Sc2Si2O7, which is a measured one from the Crystallography Open Database"}, "values": {"band_gap_eV": 4.89, "band_gap_with_spin_orbit_eV": 4.89, "gap_type": null, "valence_top_at": "zone-boundary point k = (0, 0, 0.5)", "conduction_bottom_at": "Γ", "least_direct_gap_eV": 4.91, "bowing_at_this_x_eV": 0.4, "end_members_gaps_in_this_structure_eV": {"Sc2Si2O7": 6.39, "In2Si2O7": 4.72}, "mixing_energy_meV_per_atom": 0.8, "interaction_parameter_eV_per_shared_site": 0.051, "formation_energy_eV_per_atom": -2.603, "density_g_per_cm3": 4.85, "volume_Å3_per_atom": 11.94, "volume_above_vegards_law_percent": 0.0, "mean_nearest_neighbour_distances_Å": {"Sc–O": 2.13, "In–O": 2.18}}, "ground_state": {"method": "r²SCAN", "program": "dft", "energy_above_hull_meV_per_atom": 1}, "notes_on_the_results": {"notes": ["The direct and indirect gaps are too close to tell which is the smaller.", "The bowing is of the gap from zone-boundary point k = (0, 0, 0.5) to Γ, which is 6.84 eV in Sc2Si2O7 and 4.72 in In2Si2O7.", "The structure is the supercell's average, in Sc2Si2O7's symmetry, and the atoms lie up to 0.05 Å from its sites. A learned potential took the relaxation's first steps, and DFT finished it.", "The formation energy is relative to tetragonal In, hcp Sc (ferromagnetic in r²SCAN, unlike the real metal; the moments lower it by about 40 meV per atom), diamond Si and O₂ molecules."], "on_the_method": {"known_error": "In our tests on crystals other than halides to which it gave 4 to 6 eV, HSE06 missed 14 measured band gaps by 0.4 eV on average, nearly always too narrow, and 28 edges of absorption by as much, either way."}}, "run_times": {"this_property": ["r²SCAN single point, 7 runs (11 atoms): from 7 s (80 k-points, spin-polarised) to 17 s (288 k-points) on 4 vCPUs, summing to 83 s.", "r²SCAN relaxation, 4 runs (11 atoms): from 7 s (48 k-points, 2 steps) to 13 s (60 k-points, 7 steps) on 4 vCPUs, summing to 41 s.", "r²SCAN relaxation (110 atoms, 2×2×2 k-mesh, 4 steps): 48 s on 16 vCPUs (AMD EPYC).", "r²SCAN single point with band energies, 5 runs (11 atoms): from 3 s (80 k-points, bands at 11 k-points) to 14 s (80 k-points, bands at 145 k-points) on 4 vCPUs, summing to 42 s.", "r²SCAN single point with band energies, 2 runs: 6 s (11 atoms, 80 k-points, bands at 148 k-points) and 24 s (110 atoms, 1 k-point, bands at 6 k-points) on 16 vCPUs (AMD EPYC).", "The learned potential PET-MAD, first guess at the structure, which DFT may not use (11 atoms): 16 s on 4 vCPUs (AMD EPYC).", "The learned potential PET-MAD, relaxations of the shaken end members, with the choice of their supercell (110 atoms): 80 s on 4 vCPUs (AMD EPYC).", "HSE06 single point with band energies, 4 runs (11 atoms, bands at 6 k-points): from 10 s (48 k-points) to 16 s (10 k-points) on 16 vCPUs (AMD EPYC), summing to 53 s.", "icet and the learned potential PET-MAD, search for a special quasirandom structure, and its relaxation to start DFT from (110 atoms): 58 s on 4 vCPUs (AMD EPYC).", "r²SCAN+SOC single point with band energies, 2 runs (11 atoms, 10 k-points, bands at 6 k-points): 13 to 14 s each on 4 vCPUs (AMD EPYC).", "HSE06 single point with unfolded bands (110 atoms, 1 k-point, bands at 5 k-points): 25 min on 16 vCPUs (AMD EPYC).", "Together these used 7.6 vCPU-hours.", "Its runs, timed or not, include those on its pure end members."]}}